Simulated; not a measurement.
{"formula": "Ba2InSn2", "space_group": "C2/m", "property": "Bader charges", "method": {"name": "r²SCAN, with Bader's analysis of the density", "program": "our DFT code", "known_error": "In our tests on over 100 crystals, our DFT code's and VASP's mean charges of an element differed by 0.01 e in the median, and by about 0.3 e at most, in perchlorates, where our DFT code's match a calculation with all the electrons."}, "notes": ["Sites are numbered by element in the order of the structure's list, and are given only where an element's atoms differ by 0.05 e or more.", "A Bader charge is not an oxidation state: in a salt it's usually smaller, and in an alloy it also counts how the atoms share the space.", "Our own script averages the atoms' charges, and gives any maximum of the density on a bond between two like atoms of a non-metal or metalloid to those atoms.", "Electrons between the atoms, as in an electride, count as an atom's unless the density has a maximum there.", "The values leave out spin–orbit coupling."], "structure": {"cell": {"a": 13.126, "b": 5.087, "c": 12.117, "beta": 117.13}, "sites": [["Ba", "4i", 0.0015, 0, 0.1657], ["Ba", "4i", 0.1801, 0, 0.6069], ["In", "4i", 0.3029, 0, 0.1523], ["Sn", "4i", 0.3377, 0, 0.9252], ["Sn", "4i", 0.4737, 0, 0.6095]], "relaxed_in": "r²SCAN", "starting_structure": "a calculated one from the Alexandria database"}, "values": {"mean_charges_e": {"Ba": 1.19, "In": -0.26, "Sn": -1.06}, "charges_of_unlike_sites_e": {"Sn1": -0.86, "Sn2": -1.25}, "mean_basin_volumes_Å3": {"Ba": 31.6, "In": 31.2, "Sn": 42.8}}, "ground_state": {"method": "r²SCAN", "program": "our DFT code", "energy_above_hull_meV_per_atom": 34, "magnetic_order": "none"}, "run_times": {"this_property": ["Our DFT code, r²SCAN single point with Bader charges (10 atoms, 288 k-points): 17 s on 16 vCPUs (AMD EPYC)."]}}